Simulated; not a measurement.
{"formula": "MnFe2F6", "space_group": "P4_2/mnm", "property": "effective masses", "method": {"name": "r²SCAN+U without spin–orbit coupling or phonons, as the bare bands' conductivity masses, averaged over each edge's carriers at 300 K", "program": "The DFT code and BoltzTraP2 26.3.1"}, "notes": ["A carrier's mass is the harmonic mean over directions.", "The distance to the next band is the least at one k-point, among the states within 0.1 eV of the edge.", "The moments are held in their order, which a real crystal may have lost at 300 K. Another order, even of nearly the same energy, can halve or double a heavy mass.", "These masses can depend strongly on the U, and with the same U two codes differed by a quarter in one of our tests. Real carriers in such a crystal may hop as small polarons, which are left out.", "The remaining notes are on the crystal's structure and ground state.", "In our tests on five chlorides and bromides, the gap in r²SCAN with a U was up to 1.5 eV too narrow. We have tested no fluoride, whose gap may be several eV too narrow.", "r²SCAN+U can choose the wrong magnetic order, or give one to a crystal that really has none."], "caution": "Some of these results are doubtful; see the notes after them.", "structure": {"cell": {"a": 4.768, "c": 9.95}, "sites": [["Mn", "2a", 0, 0, 0], ["Fe", "4e", 0, 0, 0.3334], ["F", "4f", 0.3071, 0.3071, 0], ["F", "8j", 0.2986, 0.2986, 0.3322]], "relaxed_in": "r²SCAN+U (U = 1.7 eV on Mn and 2.5 eV on Fe)", "starting_structure": "a calculated one from the Alexandria database"}, "values": {"electron_mass_mₑ": 0.53, "electron_masses_by_direction_mₑ": {"in the ab plane": 0.55, "along c": 0.49}, "electron_density_of_states_mass_mₑ": 0.53, "effective_density_of_conduction_states_at_300_K_per_cm3": 9.6e+18, "conduction_bottom_at": "Γ", "distance_to_the_next_conduction_band_of_its_spin_eV": 0.62, "hole_mass_mₑ": 18, "hole_masses_by_direction_mₑ": {"in the ab plane": 13, "along c": 49}, "hole_density_of_states_mass_mₑ": 14, "effective_density_of_valence_states_at_300_K_per_cm3": 1.3e+21, "valence_top_at": "A", "distance_to_the_next_valence_band_of_its_spin_eV": 0.0}, "ground_state": {"method": "r²SCAN+U", "program": "dft", "energy_above_hull_meV_per_atom": 2, "magnetic_order": "antiferromagnetic"}, "notes_on_the_results": {"on_the_method": {"known_error": "We have no test on magnets or on bands as narrow as its holes', whose masses depend strongly on the functional and the U, and whose real carriers often hop as small polarons."}}, "run_times": {"this_property": ["r²SCAN+U single point with band energies, 6 runs (18 atoms, 192 k-points, spin-polarised): from 15 s (bands at 4 k-points) to 42 s (bands at 320 k-points) on 16 vCPUs (AMD EPYC), summing to 2.9 min.", "BoltzTraP2, band interpolation and Boltzmann transport (18 atoms, 6 bands, 325 irreducible k-points): 14 s on 4 vCPUs (AMD EPYC).", "Together these used 48 vCPU-minutes."]}}